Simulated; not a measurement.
{"formula": "Ag2MgSiTe4", "space_group": "I-42m", "property": "point defect", "of": {"defect": "Mg on Ag's site"}, "method": {"name": "r²SCAN+rVV10 supercell at one k-point, searched from several starting structures in PBEsol, corrected for its size, and set against HSE06's band edges", "program": "VASP 6.6.1, with our DFT code for the band edges and the permittivity, and pydefect 0.10.1 for the correction"}, "notes": ["Charges from +1 to −1 were calculated, in a supercell of 48 atoms whose images lie 11.7 Å apart. There, at one mean-value k-point, away from Γ, VASP relaxed nine defect structures with PBEsol, and then, with r²SCAN+rVV10, the best at each charge that the defect held. A relaxation stops, often at its first step in the second functional, once it is predicted to gain under 4 meV more in the first or 8 meV in the second, and that gain is counted. One that runs out of steps may have up to 50 meV left. The size correction (after Kumagai and Oba) uses a static permittivity of 9.8 to 9.9 by axis.", "Only the nearest neighbours are listed, so longer bonds may be left out.", "The remaining notes are on the crystal's structure and ground state.", "r²SCAN+rVV10 puts Cu's and Ag's filled d levels too high, so such a compound's gap is typically 0.6 to 1.1 eV too narrow, and can close.", "With spin–orbit coupling a gap in r²SCAN+rVV10 is usually too narrow, so it needn't be nearer the real one than the gap without."], "caution": "Some of these results are doubtful; see the notes after them.", "values": {"host_band_gap_eV": 1.42, "stable_charges": [1, 0], "transition_levels": [{"charges": "+1/0", "above_valence_band_eV": 1.4, "below_conduction_band_eV": 0.03, "kind": "shallow donor"}], "formation_energy_with_fermi_level_at_valence_band_top_eV": {"+1": -0.1, "0": 1.3}, "formation_energy_with_fermi_level_in_mid_gap_eV": 0.62, "growth_for_these_energies": {"favours_the_defect": "most", "chemical_potentials_from_elements_at_0_K_eV": {"Mg": -1.97, "Ag": -0.08}, "in_equilibrium_with": ["the phases into which the crystal would decompose, in its place", "solid MgTe from the Materials Project", "solid MgTe₂ from the Materials Project", "solid Si₂Te₃ from our own calculations", "solid Ag₈SiTe₆ from Alexandria"]}}, "structure": {"cell": {"a": 6.27, "c": 12.535}, "sites": [["Ag", "4d", 0, 0.5, 0.25], ["Mg", "2a", 0, 0, 0], ["Si", "2b", 0, 0, 0.5], ["Te", "8i", 0.2297, 0.2297, 0.3799]], "relaxed_in": "r²SCAN+rVV10", "starting_structure": "a calculated one, made by putting other elements into a structure from the Materials Project or the Crystallography Open Database and relaxing it with the learned potential PET-OMat"}, "ground_state": {"method": "r²SCAN+rVV10", "program": "our DFT code", "energy_above_hull_meV_per_atom": 30, "magnetic_order": "none"}, "notes_on_the_results": {"notes": ["Aligned by the mean electrostatic potential, HSE06's valence-band top lies 0.31 eV below r²SCAN+rVV10's, and its conduction-band bottom 0.14 eV above r²SCAN+rVV10's, whose gap is 0.97 eV with the supercell's settings. These values leave out spin–orbit coupling, which narrows the ground state's gap by 0.18 eV. Unless it is said below, a deep level stays put while those edges move, so its depth changes by that edge's shift.", "The level (+1/0) is shallow: no deeper state of its electron was found by a search that began in PBEsol, and a hydrogen-like model with a calculated band mass of 0.17 free-electron masses binds it by roughly 0.025 eV.", "At a charge of +1, it has 4 Te at 2.77 Å, where Ag had 4 Te at 2.76 Å.", "These energies put the crystal 30 meV per atom above its competing phases of other formulas, which is within the functional's error, so it is taken as level with them, which narrows the chemical potentials' range or fixes them.", "At a charge of −1 the extra electrons spread widely from each of the search's usual starting structures that settled in PBEsol, whose conduction band lies too low. So three distorted starting structures were relaxed again at a k-point where that band lies 0.31 eV higher. None gave a settled structure with those electrons localised in the gap. A DX centre isn't ruled out.", "With the Fermi level less than 0.10 eV above the valence-band top its energy is below zero, so it would form until it had pushed the Fermi level back."], "on_the_method": {"known_error": "This sort of defect wasn't checked systematically, but donors' levels deeper than 0.1 eV were 0.4 eV from measured ones on average, and anion vacancies' 0.6 eV; formation energies were 0.5 eV off for Schottky and Frenkel pairs, nearly all in halides, and a like calculation of neutral oxygen vacancies was 0.8 eV off."}}, "run_times": {"this_property": ["Our DFT code, r²SCAN single point, 2 runs (8 atoms): 10 s (36 k-points) and 12 s (147 k-points) on 4 vCPUs (AMD EPYC).", "Our DFT code, r²SCAN single point with band energies, 2 runs (8 atoms, 36 k-points): 12 s (bands at 17 k-points) and 16 s (bands at 39 k-points) on 4 vCPUs (AMD EPYC).", "Our DFT code, HSE06 single point with band energies (8 atoms, 75 k-points, bands at 3 k-points): 78 s on 16 vCPUs (AMD EPYC).", "Our DFT code, r²SCAN single point with band energies (8 atoms, 75 k-points, bands at 4 k-points): 12 s on 4 vCPUs (Intel Xeon Platinum 8488C).", "Our DFT code, r²SCAN DFPT Γ-point phonons, permittivity and Born charges with their ground state (8 atoms, 5×5×5 k-mesh, 7×7×7 k-mesh for the density and further k-points of its own for the field's response): 4.6 min on 4 vCPUs (Intel Xeon 6975P-C).", "pydefect, finite-size charge corrections, 9 runs: 2 to 4 s each on 4 vCPUs, summing to 24 s.", "Its runs, timed or not, include those on the perfect crystal, and any on an element, but not those behind its hull of competing phases."]}}